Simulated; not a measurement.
{"material": "amorphous Zr₀.₆Ga₀.₄O₁.₁N₀.₄₇ on 4H-SiC", "family": "amorphous insulators on GaN and silicon carbide", "design": {"channel": "4H-SiC", "host": "Zr", "guest": "Ga", "share": 0.4, "nitrogen": 0.3}, "what": "one cell of amorphous Zr₀.₆Ga₀.₄O₁.₁N₀.₄₇", "formula": "Ga17Zr26N21O46", "method": "Quenched from the melt with the learned potential PET-MAD, which also gave the vibrations, and relaxed with its cell in r²SCAN (our DFT code). The gap with vibrations is from one snapshot, so its difference from the gap at rest is noisy. A gap is at Γ. It passes over one filled level for every 20 anions, and up to as many empty ones that are spread over fewer than ten atoms. The optical permittivity is from r²SCAN in VASP.", "check_against_measurements": {"summary": "Barriers for holes were compared with 18 photoemission values from three groups, mostly of simple oxides on GaN. A change of insulator within one group's values was 0.63 eV off, against 1.03 eV for predicting no change, but among the metal oxides alone it was hardly better than predicting no change. Barriers for electrons failed the same check (1.6 eV off, no better than no change), and oxynitrides, the interface's own dipole and the other properties are unchecked.", "properties": {"barrier for holes": {"bar": "missed, with an error in a change of 0.63 eV, where 0.5 was allowed and predicting no change gives 1.03", "least_change_taken_as_resolved": "0.65 eV"}}, "failed": {"barrier for electrons": "an error in a change of 1.63 eV, against a bar of 0.50 and 1.60 for predicting no change"}}, "known_limit": "Against 12 measured cases on GaN and SiC, ten of this method's conduction edges were within about 0.8 eV, as often high as low. MgO's was about 3 eV too low, and that of an oxide of Al and Ti 1.5 eV too high. So a change in the barrier for electrons between insulators was no better than predicting none.", "caveats": ["By our own rule, a cell is partly crystallised if its cations' strongest Bragg peak is over half a perfect crystal's. Glassy ones have 0.15 to 0.4 of it, and some lie between.", "The hybrid's gaps of these glasses can miss those of real films by about 2 eV either way. Silica's is 9.9 eV against a measured 8.9 (Afanas'ev and Stesmans, 2000), and MgO's barriers on GaN are 2.3 eV for holes and 0.1 for electrons, against a measured 1.2 and 2.8 (Supardan and colleagues, 2019)."], "quench_ps": 14.4, "partly_crystallised": false, "density_g_cm3": 5.334, "optical_permittivity_zz": 5.082, "gap_ev": {"r2scan": 3.189, "hse06": 4.027, "dielectric_dependent_pbe0": 4.338, "dielectric_dependent_pbe0_with_vibrations": 4.121}, "cations": {"Ga": {"anions_around": 4.235, "median_bond_angstrom": 1.919}, "Zr": {"anions_around": 6.269, "median_bond_angstrom": 2.174}}, "largest_force_left_ev_angstrom": 0.066, "structure_from_learned_potential": {"lattice_angstrom": [[11.341, 0.0, 0.0], [0.0, 11.341, 0.0], [0.0, 0.0, 11.341]], "sites_fractional": [["O", 0.2856, 0.4424, 0.1595], ["Ga", 0.0553, 0.6471, 0.3618], ["O", 0.2026, 0.4505, 0.6468], ["N", 0.073, 0.7795, 0.99], ["Ga", 0.662, 0.2873, 0.2214], ["O", 0.7088, 0.6406, 0.7203], ["Ga", 0.996, 0.1802, 0.231], ["N", 0.2266, 0.244, 0.4889], ["O", 0.448, 0.6343, 0.7681], ["Zr", 0.388, 0.8378, 0.428], ["O", 0.2763, 0.7665, 0.5498], ["Zr", 0.8, 0.5607, 0.8743], ["O", 0.249, 0.3666, 0.8739], ["Zr", 0.2595, 0.5283, 0.9994], ["O", 0.1527, 0.2401, 0.1957], ["O", 0.9553, 0.3389, 0.2642], ["O", 0.8137, 0.1616, 0.7854], ["Zr", 0.6833, 0.9061, 0.9279], ["Ga", 0.8819, 0.0197, 0.7422], ["O", 0.1934, 0.8625, 0.7617], ["O", 0.9267, 0.4706, 0.7597], ["Ga", 0.7701, 0.6491, 0.3975], ["Ga", 0.1097, 0.9396, 0.3208], ["O", 0.0305, 0.2629, 0.707], ["Zr", 0.822, 0.2153, 0.9663], ["O", 0.4236, 0.4843, 0.9336], ["N", 0.2409, 0.0963, 0.9178], ["N", 0.4139, 0.4315, 0.3503], ["Ga", 0.87, 0.404, 0.3941], ["Zr", 0.1506, 0.877, 0.5756], ["O", 0.6761, 0.3014, 0.6359], ["N", 0.1237, 0.6336, 0.1907], ["Zr", 0.9913, 0.9406, 0.0282], ["N", 0.7003, 0.7085, 0.2628], ["O", 0.1955, 0.0618, 0.6438], ["Zr", 0.8839, 0.9116, 0.4708], ["O", 0.3536, 0.9267, 0.0789], ["Zr", 0.8499, 0.318, 0.6968], ["N", 0.0526, 0.0981, 0.3671], ["Zr", 0.281, 0.4185, 0.4901], ["O", 0.2772, 0.7804, 0.2888], ["Zr", 0.1009, 0.4329, 0.2038], ["Zr", 0.3734, 0.1334, 0.567], ["N", 0.8249, 0.8765, 0.0608], ["O", 0.5353, 0.3672, 0.1508], ["O", 0.4661, 0.0037, 0.4825], ["N", 0.7034, 0.3656, 0.361], ["Zr", 0.3239, 0.594, 0.2808], ["Zr", 0.3426, 0.4844, 0.7435], ["O", 0.432, 0.6603, 0.1368], ["N", 0.3632, 0.1492, 0.2667], ["O", 0.0029, 0.0019, 0.8543], ["O", 0.6881, 0.0665, 0.9995], ["Zr", 0.4864, 0.6973, 0.9403], ["Zr", 0.5958, 0.9527, 0.6459], ["O", 0.9085, 0.6979, 0.8227], ["O", 0.4578, 0.6775, 0.3744], ["N", 0.9116, 0.5644, 0.3916], ["O", 0.5244, 0.8054, 0.5734], ["O", 0.0024, 0.7944, 0.6526], ["N", 0.0839, 0.4742, 0.02], ["O", 0.5023, 0.8982, 0.2831], ["Zr", 0.275, 0.0785, 0.0981], ["Ga", 0.8307, 0.7587, 0.6891], ["O", 0.4304, 0.5056, 0.5849], ["O", 0.544, 0.2659, 0.8791], ["Ga", 0.7694, 0.7221, 0.1166], ["Zr", 0.073, 0.3957, 0.8385], ["Zr", 0.7588, 0.0196, 0.1744], ["N", 0.1776, 0.5151, 0.3783], ["O", 0.6487, 0.5666, 0.4848], ["N", 0.853, 0.6027, 0.0419], ["O", 0.1777, 0.5734, 0.8258], ["O", 0.6117, 0.7852, 0.0486], ["O", 0.9635, 0.0261, 0.5971], ["Ga", 0.165, 0.0185, 0.8019], ["Zr", 0.5556, 0.6404, 0.6229], ["Ga", 0.497, 0.0603, 0.3151], ["Zr", 0.3574, 0.2238, 0.8806], ["O", 0.6286, 0.5738, 0.9435], ["N", 0.6456, 0.1314, 0.2846], ["O", 0.7339, 0.3172, 0.08], ["Zr", 0.6882, 0.2058, 0.4716], ["N", 0.761, 0.9066, 0.7517], ["N", 0.1296, 0.9595, 0.155], ["O", 0.7475, 0.3803, 0.8678], ["O", 0.373, 0.2339, 0.0524], ["N", 0.8844, 0.2779, 0.5159], ["Ga", 0.3919, 0.316, 0.2129], ["Ga", 0.5667, 0.4553, 0.4001], ["Ga", 0.0131, 0.6307, 0.0607], ["Zr", 0.5913, 0.4023, 0.9814], ["N", 0.4885, 0.0841, 0.7102], ["O", 0.7886, 0.772, 0.5228], ["O", 0.7152, 0.0364, 0.5376], ["O", 0.2433, 0.9684, 0.4308], ["N", 0.0392, 0.8184, 0.4137], ["O", 0.3023, 0.7023, 0.9663], ["Ga", 0.5452, 0.7454, 0.2316], ["Ga", 0.553, 0.2398, 0.7165], ["N", 0.9005, 0.1122, 0.1135], ["O", 0.3934, 0.301, 0.7026], ["Ga", 0.2145, 0.1628, 0.344], ["Zr", 0.0526, 0.1843, 0.5467], ["Zr", 0.233, 0.8007, 0.1118], ["Zr", 0.0877, 0.7299, 0.8145], ["O", 0.511, 0.227, 0.4955], ["O", 0.973, 0.2843, 0.9308], ["O", 0.8355, 0.9556, 0.3164], ["O", 0.542, 0.8421, 0.8388]]}, "structure_after_r2scan": {"lattice_angstrom": [[11.166, 0.016, 0.058], [0.016, 11.048, 0.128], [0.058, 0.128, 11.578]], "sites_fractional": [["O", 0.2877, 0.431, 0.1718], ["Ga", 0.0525, 0.6441, 0.4147], ["O", 0.2198, 0.4974, 0.6379], ["N", 0.0742, 0.7765, 0.995], ["Ga", 0.6666, 0.2948, 0.2148], ["O", 0.7212, 0.627, 0.7211], ["Ga", 0.9896, 0.1672, 0.2309], ["N", 0.2138, 0.2493, 0.4715], ["O", 0.4487, 0.6289, 0.7769], ["Zr", 0.3939, 0.8448, 0.4351], ["O", 0.2782, 0.776, 0.554], ["Zr", 0.799, 0.5509, 0.8924], ["O", 0.2549, 0.3448, 0.8604], ["Zr", 0.2505, 0.5416, 0.0173], ["O", 0.1487, 0.2287, 0.1919], ["O", 0.9547, 0.3327, 0.2678], ["O", 0.8154, 0.1673, 0.7705], ["Zr", 0.7184, 0.8682, 0.9201], ["Ga", 0.8797, 0.0202, 0.7347], ["O", 0.1761, 0.8573, 0.7667], ["O", 0.9352, 0.4777, 0.7854], ["Ga", 0.7682, 0.6643, 0.413], ["Ga", 0.1271, 0.9208, 0.3202], ["O", 0.0306, 0.2744, 0.7], ["Zr", 0.8173, 0.2002, 0.9533], ["O", 0.4123, 0.4945, 0.9581], ["N", 0.2365, 0.0944, 0.9168], ["N", 0.4221, 0.4523, 0.3621], ["Ga", 0.8688, 0.4078, 0.3891], ["Zr", 0.1413, 0.8765, 0.5849], ["O", 0.6838, 0.3299, 0.6196], ["N", 0.1605, 0.628, 0.1668], ["Zr", 0.994, 0.941, 0.0388], ["N", 0.6763, 0.6598, 0.2727], ["O", 0.1904, 0.0628, 0.65], ["Zr", 0.8795, 0.9367, 0.4525], ["O", 0.371, 0.9397, 0.0832], ["Zr", 0.8486, 0.3329, 0.6966], ["N", 0.0391, 0.0806, 0.3682], ["Zr", 0.289, 0.4195, 0.5016], ["O", 0.2684, 0.8016, 0.2968], ["Zr", 0.105, 0.422, 0.2087], ["Zr", 0.3573, 0.1229, 0.5627], ["N", 0.8341, 0.8557, 0.0815], ["O", 0.5298, 0.3719, 0.1519], ["O", 0.48, 0.0113, 0.4769], ["N", 0.7043, 0.3805, 0.3472], ["Zr", 0.3125, 0.6025, 0.2879], ["Zr", 0.3408, 0.4808, 0.7608], ["O", 0.4161, 0.6758, 0.142], ["N", 0.3691, 0.1597, 0.2609], ["O", 0.9888, 0.9992, 0.8595], ["O", 0.7088, 0.0387, 0.9764], ["Zr", 0.4873, 0.6877, 0.9505], ["Zr", 0.5947, 0.9647, 0.6392], ["O", 0.8757, 0.7247, 0.8519], ["O", 0.4526, 0.6866, 0.375], ["N", 0.9071, 0.5708, 0.4015], ["O", 0.5287, 0.8077, 0.5807], ["O", 0.0013, 0.7602, 0.6621], ["N", 0.0807, 0.4575, 0.0332], ["O", 0.5151, 0.904, 0.2837], ["Zr", 0.297, 0.0961, 0.0845], ["Ga", 0.831, 0.7575, 0.6867], ["O", 0.4558, 0.4838, 0.6072], ["O", 0.4994, 0.3455, 0.805], ["Ga", 0.7659, 0.699, 0.1347], ["Zr", 0.0779, 0.3792, 0.8593], ["Zr", 0.7463, 0.0097, 0.1656], ["N", 0.1735, 0.5233, 0.3882], ["O", 0.6472, 0.5769, 0.4946], ["N", 0.8555, 0.5824, 0.0581], ["O", 0.1761, 0.565, 0.8454], ["O", 0.618, 0.7696, 0.0617], ["O", 0.9716, 0.0176, 0.5991], ["Ga", 0.1533, 0.0184, 0.8072], ["Zr", 0.564, 0.6383, 0.6383], ["Ga", 0.5054, 0.069, 0.3142], ["Zr", 0.373, 0.1897, 0.833], ["O", 0.6268, 0.5527, 0.9514], ["N", 0.6562, 0.1376, 0.2858], ["O", 0.712, 0.2912, 0.0622], ["Zr", 0.6953, 0.2238, 0.4669], ["N", 0.7564, 0.9085, 0.7376], ["N", 0.136, 0.9636, 0.1548], ["O", 0.7445, 0.3644, 0.8629], ["O", 0.4373, 0.208, 0.9935], ["N", 0.8845, 0.2815, 0.5123], ["Ga", 0.4028, 0.3317, 0.2472], ["Ga", 0.586, 0.51, 0.3596], ["Ga", 0.0147, 0.6288, 0.0716], ["Zr", 0.563, 0.3762, 0.9711], ["N", 0.4622, 0.0721, 0.7076], ["O", 0.7961, 0.7873, 0.5214], ["O", 0.726, 0.0473, 0.5276], ["O", 0.2521, 0.9875, 0.4414], ["N", 0.0426, 0.8185, 0.4289], ["O", 0.3059, 0.7175, 0.9616], ["Ga", 0.5403, 0.752, 0.2264], ["Ga", 0.5216, 0.3285, 0.6419], ["N", 0.892, 0.1038, 0.1166], ["O", 0.3474, 0.2844, 0.6601], ["Ga", 0.2108, 0.1534, 0.3383], ["Zr", 0.0482, 0.1894, 0.5455], ["Zr", 0.2443, 0.8084, 0.1082], ["Zr", 0.0743, 0.7207, 0.8255], ["O", 0.5125, 0.2379, 0.5043], ["O", 0.9801, 0.2559, 0.9361], ["O", 0.8083, 0.9229, 0.3058], ["O", 0.5622, 0.8221, 0.8518]]}, "run_times": ["r²SCAN and HSE06 on the channel's crystal in our DFT code (8 atoms): 8 s on 16 vCPUs (Intel Xeon).", "melt, quench and vibrations of the glass with PET-MAD, 6 runs (110 atoms): 1,210 to 2,549 s each on 4 vCPUs (AMD EPYC, Intel Xeon).", "r²SCAN relaxation of the glass in our DFT code, 6 runs (110 atoms): 257 to 848 s each on 16 vCPUs (Intel Xeon).", "levels of the glass in our DFT code, once with HSE06 and twice with dielectric-dependent PBE0, 6 runs (110 atoms): 378 to 1,066 s each on 16 vCPUs (Intel Xeon).", "melt and quench of the insulator on the channel with PET-MAD, 10 runs (281 atoms): 705 to 1,694 s each on 16 vCPUs (AMD EPYC, Intel Xeon).", "r²SCAN relaxation of the stack in our DFT code, 10 runs (377 atoms): 244 to 441 s each on 16 vCPUs (Intel Xeon)."]}